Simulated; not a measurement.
{"material": "amorphous Sb₄₄Te₅₆", "family": "selector and phase-change alloys", "design": {"base": "Sb", "second": "Te", "second_percent": 56, "third": null, "third_percent": 0, "fourth": null, "fourth_percent": 0}, "nominal_atomic_percent": {"Sb": 44.0, "Te": 56.0}, "method": "One cell of this glass, which learned potentials quenched from the melt and DFT then relaxed. One cell's values scatter about the glass's. The melts were cooled under a load, which was chosen to bring six trial glasses near their measured densities. So fast a quench leaves more disorder than a real glass has, and the composition may really crystallise or unmix. VASP then calculated the cells in r²SCAN+rVV10 at one k-point, without spin. A cell counts as relaxed if no force is over 0.15 eV/Å. A learned potential proposes how the ions follow a strain or a field, and directions in which it slides are pinned. That can leave one cell's modulus a fifth too high. The moduli are Voigt's averages, an upper bound. Neighbours are counted within 0.4 Å of the sum of their covalent radii but not across four-membered rings, and their means are over the atoms. The mean bond length averages each kind of bond's median. The formation energy is from the elements' crystals and molecules, whose runs had their own cutoff and k-meshes, with no correction. The electrons' responses are plain r²SCAN's. The spectrum is of independent electrons on a finer mesh, with the empty bands raised by HSE06's shift. Tauc's line is fitted where α is 100,000 to 400,000 per cm. The index is at 1550 nm, from that spectrum alone. The index leaves out the defects' absorption, below the Tauc gap or under 0.25 eV in r²SCAN. A nearly gapless cell's index can be a fifth from the others'.", "check_against_measurements": {"summary": "Against measurements on chalcogenide films and glasses, this method's mean error, and its root-mean-square error in a change, were: density 3% low and 4% (32 cases, and 1 with no value); Young's modulus 14% low and 20% (32 cases); index 7% high and 11% (18 cases); dielectric constant κ 4% high and 24% (8 cases, and 2 with no value); Tauc gap 22% low and 29% (27 cases). Over amorphous materials of all sorts, they were 1% high and 2% for 50 bond lengths, and 1% high and 13% for 53 coordination numbers. Between like materials the Tauc gap did no better than predicting no change. There were too few cases to judge dielectric constant κ. No formation energy or thermal conductivity was compared.", "properties": {"density": {"bar": "met", "least_change_taken_as_resolved": "10%"}, "Young's modulus": {"bar": "missed, with an error in a change of 20%, against a bar of 13% and 44% for predicting no change", "least_change_taken_as_resolved": "22%"}, "refractive index": {"bar": "missed, with an error in a change of 11%, against a bar of 3.5% and 22% for predicting no change", "least_change_taken_as_resolved": "13%"}, "mean bond length": {"bar": "missed, with an error in a change of 2.7% among films, against a bar of 2% and 22% for predicting no change", "least_change_taken_as_resolved": "4%"}, "mean coordination number": {"bar": "missed, with an error in a change of 13% (15% among films), against a bar of 10% and 69% for predicting no change", "least_change_taken_as_resolved": "17%"}}, "failed": {"Tauc gap, between like materials": "an error in a change of 29%, against a bar of 9% and 24% for predicting no change"}}, "atoms_in_the_cell": {"Sb": 44, "Te": 56}, "density_g_per_cm3": 5.9, "youngs_modulus_gpa": 20.133, "mean_coordination": 2.58, "mean_bond_length_angstrom": 2.894, "formation_energy_ev_per_atom": 0.012, "bulk_modulus_gpa": 19.009, "shear_modulus_gpa": 7.606, "failures": [], "structure_from_the_learned_potential": {"cubic_cell_side_angstrom": 14.978, "positions_angstrom": {"Sb": [[4.12, 3.571, 13.109], [5.21, 7.919, 2.839], [6.002, 9.915, 0.787], [9.566, 1.248, 6.925], [6.889, 13.335, 2.91], [0.297, 1.361, 9.845], [1.597, 11.661, 0.404], [1.305, 1.609, 5.484], [6.961, 9.593, 12.011], [6.052, 1.686, 11.846], [1.343, 13.899, 10.982], [0.107, 10.754, 7.892], [6.097, 11.311, 8.774], [2.829, 11.249, 12.777], [4.293, 13.528, 13.833], [13.937, 8.51, 14.836], [5.032, 10.15, 4.71], [5.242, 1.903, 2.052], [9.279, 7.515, 6.217], [10.434, 6.083, 11.453], [2.596, 6.489, 4.78], [11.49, 13.29, 13.073], [5.294, 2.271, 5.862], [11.4, 2.686, 8.841], [7.75, 4.605, 8.169], [10.886, 6.148, 0.802], [13.441, 8.313, 10.855], [7.828, 13.551, 11.087], [12.662, 12.141, 1.617], [1.962, 5.437, 7.5], [12.854, 3.55, 3.989], [7.932, 4.4, 3.786], [6.249, 8.927, 7.146], [10.945, 10.668, 8.367], [8.455, 14.113, 0.562], [0.884, 5.476, 12.932], [12.688, 3.152, 13.168], [3.713, 14.228, 7.526], [1.247, 3.377, 1.412], [0.074, 9.69, 3.597], [12.853, 13.385, 5.641], [13.459, 7.055, 6.45], [10.489, 0.392, 2.292], [5.523, 5.877, 10.102]], "Te": [[10.511, 3.599, 2.136], [9.07, 10.361, 6.185], [9.282, 3.51, 10.529], [9.973, 4.08, 6.379], [6.513, 13.414, 6.961], [12.456, 0.098, 0.181], [2.775, 5.65, 0.104], [14.352, 4.334, 7.02], [14.083, 11.298, 14.05], [14.363, 1.411, 2.862], [12.341, 9.358, 2.277], [4.067, 8.011, 8.896], [0.854, 8.37, 12.401], [0.117, 12.641, 3.273], [12.274, 1.359, 5.805], [13.191, 4.986, 11.032], [11.142, 13.511, 8.019], [8.003, 7.434, 3.241], [4.285, 14.606, 10.962], [0.533, 14.339, 13.604], [13.584, 11.182, 10.283], [6.085, 5.562, 12.85], [6.795, 12.33, 13.492], [12.637, 0.873, 10.835], [5.987, 4.608, 1.635], [11.336, 6.78, 4.423], [4.303, 8.916, 13.32], [1.754, 8.979, 1.364], [4.39, 12.567, 1.755], [10.672, 12.903, 3.82], [9.531, 11.226, 11.024], [6.925, 1.597, 14.68], [6.779, 1.939, 8.371], [0.511, 8.02, 8.562], [11.268, 7.332, 8.448], [9.641, 4.652, 13.781], [0.448, 14.434, 7.686], [2.886, 1.22, 0.662], [2.983, 2.67, 7.719], [12.913, 10.314, 6.065], [7.812, 1.422, 4.245], [0.014, 6.513, 3.693], [5.852, 5.097, 5.856], [0.465, 2.442, 13.312], [2.428, 9.383, 5.593], [8.024, 8.421, 14.34], [10.101, 11.679, 14.932], [8.002, 10.767, 2.763], [13.529, 5.235, 0.253], [3.185, 14.54, 4.742], [7.933, 7.547, 10.122], [2.868, 3.535, 3.857], [11.524, 8.615, 13.111], [3.307, 11.621, 8.635], [9.563, 0.281, 12.507], [2.694, 4.551, 10.837]]}}, "structure_relaxed_by_dft": {"cubic_cell_side_angstrom": 15.211, "positions_angstrom": {"Sb": [[4.237, 3.86, 13.408], [5.223, 8.206, 2.85], [6.22, 10.046, 0.672], [9.766, 1.244, 7.168], [7.201, 13.144, 2.979], [0.26, 1.612, 9.919], [1.632, 11.946, 0.497], [1.276, 1.609, 5.704], [7.133, 9.693, 12.021], [6.071, 1.88, 12.11], [1.445, 14.486, 11.142], [0.137, 10.947, 7.927], [6.13, 11.458, 8.832], [2.904, 11.569, 13.122], [4.488, 13.771, 14.161], [14.101, 8.614, 14.951], [4.928, 10.344, 4.827], [5.363, 2.05, 1.939], [9.46, 7.561, 6.506], [10.617, 6.165, 11.624], [2.677, 6.333, 4.821], [11.77, 13.462, 13.319], [5.541, 2.155, 6.069], [11.638, 2.704, 8.958], [7.81, 4.551, 8.402], [10.851, 6.001, 0.943], [13.805, 8.452, 10.918], [8.0, 13.748, 11.262], [12.825, 12.081, 1.71], [1.983, 5.441, 7.589], [12.918, 3.51, 3.868], [7.996, 4.462, 3.844], [6.197, 9.067, 7.22], [11.164, 10.871, 8.419], [8.669, 14.07, 0.586], [1.06, 5.793, 13.144], [12.766, 3.255, 13.426], [3.804, 14.42, 7.579], [1.252, 3.506, 1.597], [0.167, 9.645, 3.632], [12.999, 13.593, 5.837], [13.642, 7.19, 6.424], [10.652, 0.151, 2.372], [5.553, 6.151, 10.166]], "Te": [[10.503, 3.435, 2.153], [9.154, 10.418, 6.363], [9.501, 3.563, 10.7], [9.948, 4.086, 6.538], [6.498, 13.55, 6.945], [12.674, 15.09, 0.329], [2.763, 5.909, 0.176], [14.556, 4.542, 7.185], [14.349, 11.466, 14.379], [14.592, 1.45, 2.884], [12.609, 9.236, 2.149], [4.123, 8.44, 9.206], [1.046, 8.53, 12.408], [15.171, 12.58, 3.404], [12.348, 1.468, 5.816], [13.352, 5.058, 11.309], [11.387, 13.731, 8.223], [7.901, 7.712, 3.549], [4.373, 14.988, 11.24], [0.391, 14.945, 13.703], [13.947, 11.296, 10.408], [6.117, 5.939, 12.901], [6.899, 12.43, 13.613], [12.87, 0.955, 10.941], [6.142, 4.771, 1.659], [11.377, 6.864, 4.563], [4.389, 9.213, 13.645], [1.84, 9.258, 1.339], [4.653, 12.767, 1.823], [10.825, 13.026, 4.033], [9.582, 11.38, 11.159], [6.968, 1.408, 14.84], [6.936, 1.861, 8.614], [0.539, 8.241, 8.49], [11.572, 7.532, 8.533], [9.764, 4.677, 13.918], [0.387, 14.792, 7.883], [2.959, 1.47, 0.563], [2.96, 2.744, 7.848], [13.043, 10.593, 6.131], [7.842, 1.542, 4.29], [0.103, 6.438, 3.702], [5.897, 4.97, 5.951], [0.373, 2.548, 13.587], [2.391, 9.455, 5.638], [8.209, 8.562, 14.411], [10.249, 11.715, 14.999], [8.624, 10.735, 2.505], [13.514, 5.274, 0.334], [3.012, 14.734, 4.858], [8.101, 7.654, 10.088], [2.968, 3.511, 3.941], [11.816, 8.817, 13.129], [3.339, 11.915, 8.901], [9.756, 0.154, 12.77], [2.784, 4.686, 11.09]]}}, "run_times": ["melt and quench on a learned NEP in LAMMPS, and an anneal on PET-MAD-S 1.6, 6 runs (100 atoms): 872 to 1,255 s each on 4 vCPUs (AMD EPYC, Intel Xeon).", "r²SCAN+rVV10 relaxation in VASP, 6 runs (100 atoms): 912 to 1,664 s each on 16 vCPUs (AMD EPYC, Intel Xeon).", "r²SCAN response to a field in VASP (100 atoms): 2,265 s on 16 vCPUs (Intel Xeon).", "r²SCAN+rVV10 force constants in VASP (100 atoms): 594 s on 16 vCPUs (Intel Xeon).", "r²SCAN+rVV10 elastic constants in VASP, 6 runs (100 atoms): 892 to 1,407 s each on 16 vCPUs (AMD EPYC, Intel Xeon).", "HSE06 levels in VASP, 4 runs (100 atoms): 155 to 217 s each on 16 vCPUs (AMD EPYC, Intel Xeon).", "r²SCAN optical spectrum in VASP, 4 runs (100 atoms): 414 to 1,736 s each on 16 vCPUs (AMD EPYC, Intel Xeon).", "r²SCAN response to a field in VASP, with no result, 3 runs: 61 to 6,497 s each on 16 vCPUs (AMD EPYC, Intel Xeon)."]}